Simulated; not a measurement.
{"material": "amorphous Fe₇₃B₁₆Ta₁₁", "nominal_atomic_percent": {"B": 16.0, "Fe": 73.0, "Ta": 11.0}, "how_its_cells_were_made": "The learned potential PET-OMat-S 1.0 cooled 4 melts of about 100 atoms (starting temperature 3400 to 3900 K) at 93 to 110 K/ps, with its pressure corrected to DFT's, to 45% of their starting temperature, and then to 300 K in a few ps. VASP, in r²SCAN at one k-point, with collinear spin from a ferromagnetic start, then relaxed each glass's atoms and volume at 0 K. So fast a quench leaves more disorder than a real glass has, and the composition may really crystallise or unmix.", "cell": "Number 4 of 4. One cell's values scatter about the glass's.", "atoms_in_the_cell": {"B": 17, "Fe": 75, "Ta": 11}, "structure": {"method": "A learned potential's quench, relaxed in r²SCAN by VASP.", "cubic_cell_side_angstrom": 10.579, "positions_angstrom": {"B": [[3.19, 6.89, 9.95], [9.9, 1.77, 5.81], [10.39, 2.72, 9.17], [4.49, 8.05, 6.33], [10.22, 4.25, 8.37], [4.93, 2.9, 0.16], [8.34, 6.67, 2.61], [8.93, 3.74, 1.01], [1.61, 7.91, 4.57], [7.78, 3.95, 7.26], [8.85, 6.84, 6.22], [8.12, 2.23, 0.53], [5.06, 10.52, 3.61], [0.24, 8.36, 0.99], [9.1, 9.47, 3.66], [6.41, 10.21, 6.88], [7.52, 1.45, 3.94]], "Fe": [[9.69, 4.8, 6.49], [4.8, 6.02, 7.28], [4.17, 4.51, 4.81], [4.04, 2.17, 8.89], [1.16, 1.18, 9.43], [8.76, 8.45, 1.56], [0.99, 0.82, 5.43], [5.59, 9.92, 8.95], [8.46, 2.36, 2.51], [7.95, 10.13, 8.36], [0.8, 2.95, 7.06], [3.26, 4.1, 7.34], [4.98, 8.44, 2.79], [7.93, 8.35, 9.81], [3.79, 4.76, 9.78], [10.23, 6.3, 1.74], [6.3, 3.4, 3.8], [10.57, 3.28, 4.46], [4.5, 6.42, 1.1], [6.47, 1.54, 10.11], [10.39, 1.86, 0.81], [1.68, 3.57, 9.26], [2.91, 6.69, 5.86], [10.13, 7.11, 10.05], [10.39, 7.92, 3.36], [6.18, 5.72, 2.94], [6.7, 3.69, 1.08], [1.29, 5.97, 3.63], [4.37, 10.16, 6.92], [0.16, 3.92, 2.18], [8.29, 0.24, 1.05], [3.54, 8.69, 4.56], [4.12, 2.17, 3.43], [4.49, 4.12, 1.94], [4.43, 2.27, 6.32], [2.0, 9.02, 6.67], [3.53, 10.54, 2.33], [7.43, 5.49, 5.51], [0.37, 6.95, 5.93], [5.89, 4.04, 6.33], [1.76, 10.35, 0.72], [8.33, 4.61, 2.87], [9.6, 5.8, 4.32], [1.56, 9.86, 3.73], [10.5, 9.23, 5.3], [6.02, 1.46, 2.06], [8.17, 2.9, 5.32], [1.61, 8.34, 9.76], [2.42, 2.71, 5.17], [1.47, 1.59, 2.99], [5.43, 6.82, 4.94], [3.62, 6.27, 3.29], [3.01, 10.21, 9.03], [5.98, 1.06, 5.07], [6.23, 9.74, 0.69], [9.74, 1.0, 3.82], [2.34, 3.94, 3.14], [1.49, 4.81, 5.64], [8.65, 5.85, 8.36], [9.12, 2.37, 7.49], [4.32, 0.71, 0.21], [4.0, 8.8, 0.3], [10.42, 10.14, 2.09], [10.39, 4.68, 10.36], [8.99, 1.2, 9.52], [7.84, 7.84, 4.3], [5.84, 9.26, 5.08], [6.61, 7.59, 1.54], [10.11, 9.76, 10.08], [3.37, 0.46, 4.9], [3.72, 8.01, 8.22], [8.39, 3.56, 9.48], [10.5, 0.29, 7.55], [2.47, 1.22, 7.25], [7.16, 10.07, 3.14]], "Ta": [[7.96, 5.83, 0.38], [2.65, 2.57, 0.84], [2.01, 5.51, 0.88], [6.87, 7.93, 7.1], [6.66, 1.79, 7.61], [6.05, 4.29, 8.96], [1.54, 6.05, 8.3], [5.67, 7.09, 9.61], [2.22, 8.09, 2.09], [9.81, 8.31, 7.76], [8.35, 10.52, 5.73]]}}, "density": {"method": "The volume that VASP's r²SCAN gave after the learned potential's quench.", "known_error": "Against 31 measured amorphous metals it was 3% high on average, and its root-mean-square error in a change was 9%.", "g_per_cm3": 8.92}}